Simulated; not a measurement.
{"formula": "NbNi14Cu", "space_group": "P4/mmm", "property": "magnetic ground state among collinear orders", "method": {"name": "r²SCAN", "program": "dft", "known_error": "On metals of V to Ni other than oxides and halides in our tests, it told rightly whether a magnet has a net moment or is an antiferromagnet in 82 of 96, made strong magnets' net moments 14% too large on average, and gave moments to 13 of 22 that have no magnetic order. Its competing phases and elements may have used any of our builds. Put on one zero, their energies agreed within 0.13 meV per atom in nine of ten, but about one magnetic run in fifty ended in another state."}, "notes": ["The moments are spins alone, and a site's is that within a sphere whose radius is about 0.4 of its atom's shortest bond.", "A label such as Ni1 counts that element's sites, in the structure's order.", "Moments that are too large can reverse the polarisation's sign, as they do in iron.", "In our tests r²SCAN made most magnetic metals' net moments too large, a few by over half. A weak moment can be several times too large, and even a large one may not be real."], "caution": "Some of these results are doubtful; see the notes after them.", "structure": {"cell": {"a": 4.994, "c": 7.041}, "sites": [["Nb", "1a", 0, 0, 0], ["Ni", "1b", 0, 0, 0.5], ["Ni", "1d", 0.5, 0.5, 0.5], ["Ni", "2e", 0, 0.5, 0.5], ["Ni", "2f", 0, 0.5, 0], ["Ni", "8r", 0.2526, 0.2526, 0.257], ["Cu", "1c", 0.5, 0.5, 0]], "relaxed_in": "r²SCAN", "starting_structure": "a calculated one from the Alexandria database"}, "values": {"magnetic_order": "ferromagnetic", "kind_of_order_is_decided_in_this_method": false, "net_moment_μB_per_formula_unit": 7.22, "magnetisation_T": 0.48, "site_moments_μB": {"Nb": -0.15, "Ni1": 0.98, "Ni2": 0.75, "Ni3": 0.75, "Ni4": 0.25, "Ni5": 0.55}, "spin_polarisation_at_fermi_level_percent": -69, "list_of_orders": [{"order": "parallel spins", "energy_meV_per_magnetic_atom": 0}, {"order": "spins opposed in none of the Ni2–Ni5 pairs at 2.45 Å, none of the Ni2–Ni3 pairs at 2.50 Å and all of the Ni5–Ni5 pairs at 3.62 Å", "energy_meV_per_magnetic_atom": 4.7}, {"order": "spins opposed in half of the Ni2–Ni5 pairs at 2.45 Å, half of the Ni2–Ni3 pairs at 2.50 Å and all of the Ni5–Ni5 pairs at 3.62 Å (0.2 to 0.9 μB on Ni)", "energy_meV_per_magnetic_atom": 51}]}, "ground_state": {"method": "r²SCAN", "program": "dft", "energy_above_hull_meV_per_atom": 56}, "notes_on_the_results": {"notes": ["By their coarse meshes of k-points, the list's energies can be several meV off.", "The polarisation is averaged over about 0.1 eV, and is negative since it favours the minority spin.", "The magnetic order is undecided, since the lowest states are too close to rank with confidence. One of them has opposed spins and no net moment, and the values are for another.", "This is the lowest state found from 52 collinear starts. The list's distances and energies, per magnetic atom, are from rougher runs with fewer k-points, on the structure relaxed from parallel spins. With the two compared states relaxed and with the full k-points, the best other state lies 3.7 meV per magnetic atom higher. The list leaves out further states, from +53 up. The atoms that count as magnetic here are 6/7 of the Ni."]}}